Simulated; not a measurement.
{"formula": "KInTe2", "space_group": "I4/mcm", "property": "refractive index and optical absorption", "method": {"name": "r²SCAN+rVV10 by independent particles, moved to HSE06's gap, without excitons, local fields, phonons or spin–orbit coupling", "program": "dft", "known_error": "In our tests on 54 crystals with direct gaps over 1.2 eV, it missed the refractive index measured below the gap by 3% on average, while Abbe numbers were about a quarter too high, and absorption near the edge was often only half the measured."}, "notes": ["If p, d or f levels of Te form a band edge, spin–orbit coupling mixes them, which can brighten a weak or forbidden transition, though not one that parity forbids, and can shrink the spread between polarisations.", "The onsets share the error of HSE06's gap. In our tests on 150 semiconductors to which it gave 1 to 4 eV, HSE06 missed the measured gap by 0.3 eV on average, and was up to about 1 eV too narrow in ionic ones.", "Coordinates of k are in the reciprocal axes of the conventional cell.", "The remaining notes are on the crystal's structure and ground state.", "The gap in r²SCAN+rVV10 is typically 20 to 30% too narrow, by our tests.", "With spin–orbit coupling a gap in r²SCAN+rVV10 is usually too narrow, so it needn't be nearer the real one than the gap without."], "values": {"refractive_index_at_long_wavelengths": 2.64, "electronic_permittivity": 6.98, "refractive_index_at_589_nm": 2.99, "refractive_index_at_589_nm_by_polarisation": {"across c": 2.86, "along c": 3.23}, "birefringence_at_long_wavelengths": 0.292, "birefringence_at_589_nm": 0.373, "abbe_number": null, "onset_of_direct_absorption_at_1_per_μm_eV": 2.51, "onset_above_band_gap_eV": 0.79, "onset_of_direct_absorption_at_10_per_μm_eV": 2.83, "direct_absorption_at_589_nm_per_μm": 0, "efficiency_of_an_ideal_solar_cell_0.5_μm_thick_by_direct_absorption_percent": 8.1}, "structure": {"cell": {"a": 8.603, "c": 7.329}, "sites": [["K", "4a", 0, 0, 0.25], ["In", "4b", 0, 0.5, 0.25], ["Te", "8h", 0.1769, 0.6769, 0]], "relaxed_in": "r²SCAN+rVV10", "starting_structure": "a measured one from the Crystallography Open Database"}, "ground_state": {"method": "r²SCAN+rVV10", "program": "dft", "energy_above_hull_meV_per_atom": 0, "magnetic_order": "none"}, "notes_on_the_results": {"notes": ["Every transition is moved up by 0.46 eV, which makes the least direct gap 1.99 eV, as in HSE06. The band gap in HSE06 is 1.72 eV, and without phonons nothing is absorbed between the two.", "The transition across r²SCAN+rVV10's least direct gap, at the zone-boundary point k = (1, 0, 0), is forbidden or nearly so: its Kane energy 2|p|²/m is under 0.01 eV. The first transition at that point whose mean Kane energy is 1 eV or more lies 1.05 eV higher.", "Direct absorption that is under 1 per μm, but can still matter in a thick piece, begins at the least direct gap of 1.99 eV.", "Some polarisation reaches 1 per μm at 2.50 eV, and at 2.66 eV all of them do, a spread of 0.17 eV. By axis, it is first reached at 2.50 eV across c and 2.66 eV along c.", "Up to 9 eV, the mean ε₂, smoothed, has peaks of 10 at 3.7 eV and 11 at 5.6 eV.", "The mean index rises by 0.4741 from 656 to 486 nm, for an Abbe number of 4.2, which doesn't count, since the crystal absorbs at or near those wavelengths.", "Sunlight (AM1.5G) offers 21.8 mA/cm² above the band gap of 1.72 eV, of which a film 500 nm thick on a mirror, with no reflection at its front, absorbs 6.3 by direct transitions. With only the radiative loss of a perfect absorber with that gap, a film's efficiency would be 8.1%.", "Spin–orbit coupling, which is left out, narrows the band gap by 0.15 eV, but hardly changes the least direct one."]}, "run_times": {"this_property": ["HSE06 single point with band energies (8 atoms, 4×4×4 k-mesh, bands at 5 k-points): 29 s on 16 vCPUs (Intel Xeon).", "r²SCAN+rVV10 single point with independent-particle optics, 2 runs (8 atoms, 4×4×4 k-mesh): 11 s (1 k-point for the optics, 17 empty bands) and 38 s (47 empty bands) on 4 vCPUs (AMD EPYC).", "Together these used 11 vCPU-minutes."]}}